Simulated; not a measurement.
{"material": "amorphous SiO₂/largely crystalline HfO₂ with an oxide layer of 50% Bi and 50% La", "family": "dipole layers between amorphous silica and largely crystalline hafnia", "design": {"dopant": "La", "codopant": "Bi", "share": 50}, "added_cations_1e14_per_cm2": {"Bi": 3.63, "La": 3.63}, "method": "Learned potentials made this structure. NEP89 quenched the two films, and PET-MAD relaxed them, and then, with every mass set to 25 u, melted the middle of the stack at 5000 K, held it at 3200 K for 4.5 ps, cooled it to 1400 K in 9 ps and then to 100 K, and relaxed it. r²SCAN at 500 eV (PAW, Γ point, dipole correction) then relaxed it for up to 12 steps, towards 0.12 eV/Å. Atoms tagged 0 stayed where the potentials put them, and those tagged 2 moved as one body. The undoped stacks' and crystalline oxides' values were calculated beforehand in the DFT code, with the same PAW files. A threshold shift is the vacuum step of a blank, which is the same stack with a layer of HfO₂, less this stack's.", "check_against_measurements": "This method missed its check: for six elements, differences between mean shifts were 0.32 V off, where 0.25 was allowed and predicting no change gives 0.44. That supports a large change's direction, and not its size. The other quantities are unchecked. No measured shift was compared for Bi.", "limits": "There is no silicon channel, gate metal or fixed charge, and the layer was put at the interface by hand. The potentials have no explicit long-range electrostatics. PET-MAD's energies favour large dipoles more than r²SCAN's do, so it probably exaggerates differences between layers. The slab's free faces can set its gap. The melt's height is fixed by an assumed volume for each oxide, which the added thickness mostly repeats.", "note": "This is one small glass. Its step scatters from glass to glass by 0.6 to 1.2 V, depending on the layer, so only the mean of many is a prediction. A state's shares are as the DFT code divides it among the atoms, and another division would give other shares.", "zero_of_the_shifts": "The blank only adds HfO₂ to HfO₂, which should shift nothing, yet its vacuum step lies 0.26 ± 0.05 V from that of the stack with no layer, for an unknown cause. So the zero of these shifts is unsure by about that much, and those from the blank were mostly more negative than the measured ones.", "threshold_shift_of_all_cells_V": {"mean": -0.727, "standard_error": 0.077, "cells": 128, "mean_from_the_stack_with_no_layer": -0.463}, "r2SCAN": {"vacuum_step_hafnia_less_silica_eV": 0.086, "slab_gap_eV": 3.275, "highest_filled_state_shares": {"O": 0.96, "Si": 0.0, "Hf": 0.04, "Bi": 0.0, "La": 0.0}, "lowest_empty_state_shares": {"O": 0.46, "Si": 0.05, "Hf": 0.0, "Bi": 0.47, "La": 0.02}, "threshold_shift_V": -1.002, "largest_force_left_eV_per_angstrom": 0.094, "dopants": {"Bi": {"effective_coordination_number": 3.47, "oxygen_bond_angstrom": 2.179, "share_of_its_oxygens_on_Si": 0.58, "share_of_its_oxygens_on_Hf": 0.17}, "La": {"effective_coordination_number": 5.23, "oxygen_bond_angstrom": 2.419, "share_of_its_oxygens_on_Si": 0.27, "share_of_its_oxygens_on_Hf": 0.68}}, "Si_O_Si_bridges": 42, "oxygens_on_one_Si": 12, "O_O_bonds": 0}, "structure_from_the_learned_potentials": {"cell_angstrom": [10.5, 10.5, 30.0], "elements": "O O O O O O O O O O Si O O Si O Si O Si Si Si O O Si O Si Si O O O O O O O O O Si Si Si Si O O O O Si Si Si Si O O O O O O Si O Si Si Si O Si Si O O O Si O O O O O O O O O Hf O O Hf O O O O Hf Hf O Hf Hf O O O O O O O Hf Hf Hf O O O Hf O O O O Hf O O O O O Hf Hf O O O O Hf O O O Hf Hf O O Hf Hf O O O Hf O Hf O O Hf Hf O Hf O Hf O O O O O O O O O Bi Bi La Bi O O O O Bi O La La O La", "tags": "11111101011001100110110011000111111010000000110010101101010001010100000021221212222211112112111112211221111222121222221121212211222221111121221111111111111111111111", "positions_angstrom": [[10.102, 7.938, 20.952], [5.298, 1.909, 12.594], [8.906, 9.881, 10.766], [0.951, 10.369, 10.779], [9.956, 4.072, 10.488], [2.812, 6.526, 12.522], [4.453, 9.65, 6.956], [0.889, 2.645, 14.764], [8.537, 1.467, 6.507], [8.978, 6.416, 11.354], [0.891, 3.388, 10.565], [7.376, 3.233, 5.194], [0.946, 4.693, 7.196], [4.743, 3.134, 13.484], [5.734, 0.078, 10.76], [6.876, 3.673, 9.118], [5.668, 2.308, 6.719], [5.997, 0.503, 12.301], [0.808, 0.741, 12.159], [7.638, 4.477, 6.235], [7.464, 4.716, 10.184], [6.97, 2.116, 9.624], [7.037, 1.801, 5.979], [3.736, 7.984, 9.015], [2.156, 1.696, 14.553], [10.149, 10.166, 9.762], [4.227, 7.091, 6.608], [0.634, 2.072, 6.788], [2.06, 8.692, 7.089], [8.36, 8.58, 13.111], [0.034, 7.26, 15.272], [4.261, 4.311, 12.488], [7.551, 0.565, 12.667], [0.561, 2.203, 11.594], [9.87, 2.769, 20.818], [10.15, 5.696, 7.22], [4.952, 9.312, 14.68], [1.544, 3.213, 7.525], [5.978, 0.838, 9.366], [6.539, 0.26, 5.602], [0.088, 8.867, 8.922], [5.784, 6.479, 8.585], [7.687, 3.846, 7.733], [4.573, 2.698, 7.845], [3.215, 5.218, 11.645], [4.722, 6.898, 9.745], [0.469, 8.68, 7.34], [9.09, 5.178, 6.095], [5.204, 7.595, 11.14], [5.279, 3.87, 8.76], [5.323, 9.737, 13.087], [10.352, 9.984, 6.564], [2.077, 0.752, 13.166], [8.716, 9.964, 12.396], [9.738, 0.863, 8.694], [7.247, 4.194, 15.228], [5.798, 6.813, 6.977], [9.003, 5.319, 10.184], [4.536, 1.378, 8.801], [9.944, 0.983, 7.094], [3.575, 8.362, 7.426], [2.566, 6.553, 16.111], [6.461, 5.6, 6.148], [3.529, 2.582, 14.398], [6.073, 9.755, 6.819], [3.832, 5.625, 10.206], [9.519, 5.755, 8.713], [6.605, 8.215, 6.667], [3.15, 3.108, 7.184], [6.627, 10.364, 8.235], [1.504, 2.949, 9.113], [10.481, 7.232, 6.823], [4.747, 1.228, 22.988], [2.846, 2.881, 20.6], [1.244, 7.949, 24.378], [1.242, 9.203, 22.795], [10.324, 4.905, 16.745], [6.493, 5.364, 23.278], [5.013, 0.156, 15.529], [1.247, 6.477, 22.99], [6.493, 3.99, 24.748], [8.241, 9.205, 22.795], [9.994, 5.366, 23.278], [4.746, 2.697, 24.38], [3.26, 2.934, 17.275], [8.268, 1.45, 20.726], [9.999, 9.383, 19.526], [6.807, 2.771, 20.313], [8.244, 6.48, 22.988], [8.615, 3.197, 18.354], [3.085, 5.967, 21.147], [1.247, 3.952, 22.798], [6.034, 1.691, 17.437], [6.508, 5.985, 21.057], [1.144, 1.688, 20.598], [1.243, 6.695, 20.726], [2.836, 4.021, 18.875], [2.996, 1.55, 24.805], [2.994, 3.991, 24.756], [4.384, 0.868, 19.189], [6.601, 3.307, 18.292], [9.989, 1.551, 24.805], [2.996, 6.801, 24.806], [8.553, 0.411, 19.052], [1.652, 8.218, 19.487], [4.066, 1.101, 17.058], [0.923, 2.897, 18.792], [6.494, 9.241, 24.753], [8.245, 1.233, 22.979], [4.744, 6.48, 22.986], [2.876, 0.441, 21.206], [9.992, 0.115, 23.279], [2.986, 9.709, 19.609], [6.493, 6.798, 24.805], [9.994, 6.801, 24.804], [4.75, 9.204, 22.793], [4.741, 3.952, 22.797], [2.994, 0.115, 23.278], [8.758, 5.899, 18.972], [6.426, 0.451, 21.113], [1.243, 1.228, 22.995], [4.816, 2.076, 20.767], [4.746, 7.949, 24.378], [1.203, 5.375, 19.24], [2.994, 9.242, 24.747], [8.244, 2.699, 24.374], [4.817, 6.602, 20.087], [4.497, 8.552, 20.193], [8.244, 3.957, 22.792], [6.499, 1.548, 24.802], [8.243, 7.949, 24.379], [9.993, 3.992, 24.749], [6.496, 0.112, 23.277], [3.517, 9.622, 17.621], [6.604, 4.66, 16.707], [9.986, 4.273, 19.429], [8.345, 6.83, 20.705], [10.085, 8.55, 17.646], [1.244, 2.701, 24.382], [3.782, 5.809, 18.536], [2.995, 5.363, 23.282], [9.989, 9.242, 24.75], [9.978, 5.471, 21.17], [5.887, 3.785, 14.398], [1.15, 0.259, 19.138], [1.906, 4.35, 11.351], [7.885, 5.549, 14.549], [10.045, 0.267, 21.183], [5.86, 8.11, 15.204], [8.272, 3.001, 15.446], [9.018, 6.767, 16.826], [7.397, 6.782, 12.734], [4.895, 6.442, 16.597], [1.112, 5.464, 15.071], [10.083, 0.105, 13.016], [3.438, 8.715, 14.322], [8.047, 8.516, 19.742], [2.259, 0.697, 15.835], [3.415, 8.516, 12.142], [4.858, 3.675, 19.385], [1.648, 8.734, 16.326], [6.337, 9.638, 18.849], [5.921, 7.304, 18.429], [10.054, 2.362, 16.649]]}, "structure_after_r2SCAN": {"cell_angstrom": [10.5, 10.5, 30.0], "elements": "O O O O O O O O O O Si O O Si O Si O Si Si Si O O Si O Si Si O O O O O O O O O Si Si Si Si O O O O Si Si Si Si O O O O O O Si O Si Si Si O Si Si O O O Si O O O O O O O O O Hf O O Hf O O O O Hf Hf O Hf Hf O O O O O O O Hf Hf Hf O O O Hf O O O O Hf O O O O O Hf Hf O O O O Hf O O O Hf Hf O O Hf Hf O O O Hf O Hf O O Hf Hf O Hf O Hf O O O O O O O O O Bi Bi La Bi O O O O Bi O La La O La", "tags": "11111101011001100110110011000111111010000000110010101101010001010100000021221212222211112112111112211221111222121222221121212211222221111121221111111111111111111111", "positions_angstrom": [[10.526, 7.795, 20.684], [5.494, 1.88, 12.506], [8.996, 9.856, 10.78], [1.024, 10.457, 10.698], [9.866, 3.911, 10.396], [2.957, 6.446, 12.578], [4.453, 9.65, 6.956], [1.11, 2.393, 14.759], [8.537, 1.467, 6.507], [9.098, 6.332, 11.358], [0.876, 3.414, 10.548], [7.376, 3.233, 5.194], [0.946, 4.693, 7.196], [4.849, 3.096, 13.336], [5.827, 0.029, 10.727], [6.876, 3.673, 9.118], [5.668, 2.308, 6.719], [6.143, 0.45, 12.254], [0.968, 0.762, 12.125], [7.638, 4.477, 6.235], [7.45, 4.731, 10.172], [6.97, 2.119, 9.614], [7.037, 1.801, 5.979], [3.736, 7.984, 9.015], [2.417, 1.516, 14.508], [10.196, 10.183, 9.755], [4.227, 7.091, 6.608], [0.634, 2.072, 6.788], [2.06, 8.692, 7.089], [8.648, 8.522, 13.129], [0.341, 7.084, 15.14], [4.156, 4.106, 12.29], [7.679, 0.476, 12.682], [0.781, 2.273, 11.669], [10.242, 2.63, 20.492], [10.15, 5.696, 7.22], [5.307, 9.174, 14.573], [1.544, 3.213, 7.525], [5.978, 0.838, 9.366], [6.539, 0.26, 5.602], [0.088, 8.867, 8.922], [5.784, 6.479, 8.585], [7.687, 3.846, 7.733], [4.573, 2.698, 7.845], [3.193, 5.195, 11.581], [4.724, 6.9, 9.738], [0.469, 8.68, 7.34], [9.09, 5.178, 6.095], [5.234, 7.573, 11.121], [5.279, 3.87, 8.76], [5.449, 9.667, 12.978], [10.352, 9.984, 6.564], [2.281, 0.636, 13.073], [8.884, 9.925, 12.412], [9.738, 0.863, 8.694], [7.409, 4.116, 14.976], [5.798, 6.813, 6.977], [9.016, 5.264, 10.18], [4.536, 1.378, 8.801], [9.944, 0.983, 7.094], [3.575, 8.362, 7.426], [2.844, 6.237, 15.917], [6.461, 5.6, 6.148], [3.742, 2.471, 14.325], [6.073, 9.755, 6.819], [3.819, 5.634, 10.159], [9.519, 5.755, 8.713], [6.605, 8.215, 6.667], [3.15, 3.108, 7.184], [6.627, 10.364, 8.235], [1.504, 2.949, 9.113], [10.481, 7.232, 6.823], [5.152, 1.017, 22.711], [3.191, 2.711, 20.352], [1.65, 7.738, 24.101], [1.647, 8.992, 22.518], [10.504, 4.733, 16.586], [6.898, 5.153, 23.0], [5.494, -0.002, 15.422], [1.652, 6.266, 22.713], [6.898, 3.779, 24.471], [8.646, 8.994, 22.518], [10.399, 5.155, 23.001], [5.151, 2.486, 24.102], [3.786, 2.818, 17.11], [8.645, 1.32, 20.473], [10.373, 9.252, 19.29], [7.119, 2.577, 20.103], [8.649, 6.269, 22.711], [8.85, 3.132, 18.147], [3.472, 5.752, 20.85], [1.652, 3.74, 22.521], [6.436, 1.562, 17.283], [6.935, 5.808, 20.787], [1.506, 1.539, 20.3], [1.645, 6.536, 20.45], [3.205, 3.895, 18.659], [3.401, 1.339, 24.528], [3.399, 3.78, 24.479], [4.746, 0.723, 18.979], [6.84, 3.218, 18.132], [10.395, 1.34, 24.528], [3.401, 6.59, 24.529], [8.964, 0.313, 18.764], [2.052, 8.037, 19.15], [4.459, 0.948, 16.896], [1.296, 2.751, 18.502], [6.899, 9.03, 24.476], [8.65, 1.022, 22.702], [5.15, 6.268, 22.709], [3.288, 0.283, 20.953], [10.397, -0.096, 23.002], [3.402, 9.522, 19.393], [6.898, 6.588, 24.528], [10.399, 6.59, 24.527], [5.155, 8.993, 22.516], [5.146, 3.741, 22.52], [3.399, -0.096, 23.001], [9.154, 5.826, 18.728], [6.844, 0.242, 20.849], [1.648, 1.017, 22.718], [5.147, 1.93, 20.601], [5.151, 7.738, 24.1], [1.591, 5.256, 18.937], [3.4, 9.031, 24.47], [8.649, 2.488, 24.097], [5.235, 6.388, 19.816], [4.871, 8.332, 19.973], [8.649, 3.746, 22.515], [6.904, 1.337, 24.525], [8.648, 7.738, 24.102], [10.398, 3.782, 24.472], [6.902, -0.099, 23.0], [3.986, 9.407, 17.433], [6.834, 4.513, 16.484], [10.368, 4.16, 19.1], [8.756, 6.708, 20.497], [10.372, 8.442, 17.41], [1.649, 2.49, 24.105], [4.166, 5.665, 18.253], [3.4, 5.152, 23.005], [10.394, 9.031, 24.473], [10.39, 5.311, 20.88], [5.989, 3.92, 14.13], [1.554, 0.071, 18.887], [1.761, 4.566, 11.229], [8.105, 5.475, 14.368], [10.419, 0.121, 20.914], [6.288, 7.95, 14.895], [8.385, 2.875, 15.07], [9.26, 6.662, 16.639], [7.524, 6.806, 12.752], [5.18, 6.311, 16.33], [1.308, 5.243, 14.91], [10.238, 0.135, 12.98], [3.786, 8.534, 14.372], [8.437, 8.393, 19.535], [2.675, 0.486, 15.721], [3.515, 8.447, 12.21], [5.199, 3.652, 19.322], [2.008, 8.441, 16.344], [6.71, 9.49, 18.654], [6.308, 7.127, 18.168], [10.025, 2.114, 16.427]]}, "run_times": ["melt and quench of 2 cells with the learned potential PET-MAD, 64 runs (164 atoms): 2,328 to 7,603 s each on 4 vCPUs (AMD EPYC, Intel Xeon).", "r²SCAN relaxation, 128 runs (164 atoms): 131 to 1,027 s each on 16 vCPUs (AMD EPYC, Intel Xeon).", "HSE06 single point, 4 runs (164 atoms): 417 to 1,067 s each on 16 vCPUs (AMD EPYC, Intel Xeon)."]}